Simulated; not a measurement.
{"formula": "Ag12Al3Sn", "space_group": "P4/mmm", "property": "Mössbauer parameters", "of": {"nucleus": "119Sn"}, "method": {"name": "r²SCAN", "program": "dft", "known_error": "In our tests its isomer shifts missed 27 measured ones by 0.12 mm/s on average, and its splittings were typically a quarter off, and too large for tin(II)."}, "notes": ["The parameters are for atoms at rest. Velocities are for the γ ray of 23.87 keV.", "The isomer shift is against CaSnO₃ or SnO₂, from the density at the nucleus by a straight line that is fitted to the measured shifts of 27 sites. How well it ranks similar crystals hasn't been tested.", "Spin–orbit coupling is left out, which can move the gradients at and beside Sn. In our tests it moved some heavy elements' by next to nothing, and Bi's in Bi₂Se₃ by over half.", "The remaining notes are on the crystal's structure and ground state.", "r²SCAN puts grey tin, the reference for Sn, about 0.1 eV per atom too far below white tin, the metal (against the real difference in Mehl et al., arXiv:2010.07168). So a metal's formation energy can be about 0.1 eV too high for each Sn atom, as our fit to measured intermetallics also finds, with a wide scatter. That changes its energy above the hull only where elemental Sn is a competing phase."], "caution": "Some of these results are doubtful; see the notes after them.", "structure": {"cell": {"a": 4.098, "c": 16.393}, "sites": [["Ag", "1a", 0, 0, 0], ["Ag", "1b", 0, 0, 0.5], ["Ag", "2g", 0, 0, 0.2437], ["Ag", "4i", 0, 0.5, 0.1217], ["Ag", "4i", 0, 0.5, 0.3652], ["Al", "1c", 0.5, 0.5, 0], ["Al", "2h", 0.5, 0.5, 0.2439], ["Sn", "1d", 0.5, 0.5, 0.5]], "relaxed_in": "r²SCAN", "starting_structure": "a calculated one from the Alexandria database"}, "values": {"sites": {"Sn": {"isomer_shift_mm_per_s": 2.11, "quadrupole_splitting_mm_per_s": null}}}, "ground_state": {"method": "r²SCAN", "program": "dft", "energy_above_hull_meV_per_atom": 58, "magnetic_order": "none"}, "notes_on_the_results": {"notes": ["At Sn the quadrupole splitting comes out as 0.17 mm/s in size. That isn't given as a value, since a coarser mesh of k-points changes it by 0.05 mm/s."]}, "run_times": {"this_property": ["r²SCAN single point with electric field gradients (16 atoms, 676 k-points): 22 s on 16 vCPUs (Intel Xeon).", "r²SCAN single point with electric field gradients (16 atoms, 324 k-points): 48 s on 4 vCPUs (Intel Xeon).", "Together these used 9.1 vCPU-minutes."]}}